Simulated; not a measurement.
{"formula": "KLiPu2O4", "space_group": "Cmcm", "property": "effective masses", "method": {"name": "r²SCAN without spin–orbit coupling or phonons, as the bare bands' conductivity masses, averaged over each edge's carriers at 300 K", "program": "The DFT code and BoltzTraP2 26.3.1"}, "notes": ["A carrier's mass is the harmonic mean over directions.", "The distance to the next band is the least at one k-point, among the states within 0.1 eV of the edge.", "The moments are held in their order, which a real crystal may have lost at 300 K. Another order, even of nearly the same energy, can halve or double a heavy mass.", "Values are capped at 50 mₑ. A heavier mass is only rough, and the interpolation's noise can make it far too light.", "In reality an actinide's 5f bands are much changed by spin–orbit coupling and by correlation, which are left out, so the figures for any edge that is made of them are only a rough guide.", "Coordinates of k are in the reciprocal axes of the conventional cell.", "The remaining notes are on the crystal's structure and ground state.", "A partly filled 5f shell has several states in r²SCAN, and a calculation can end in one that is up to 0.1 eV per atom above the lowest, with another gap and another ranking of the magnetic orders.", "r²SCAN puts the filled 5f levels of plutonium too high and the empty ones too low, so the real gap may be much wider than r²SCAN's, as it was by 1.5 to 2 eV in our tests of three dioxides.", "The ground state's two gaps alone don't show whether spin–orbit coupling has inverted the bands.", "With spin–orbit coupling a gap in r²SCAN is usually too narrow, unless the bands are inverted, so it needn't be nearer the real one than the gap without.", "r²SCAN can choose the wrong magnetic order, or give one to a crystal that really has none."], "caution": "Some of these results are doubtful; see the notes after them.", "values": {"electron_mass_mₑ": 2.0, "electron_masses_by_direction_mₑ": {"along a": 0.99, "along b": 2.4, "along c": 17}, "electron_density_of_states_mass_mₑ": 2.1, "effective_density_of_conduction_states_at_300_K_per_cm3": 7.7e+19, "conduction_bottom_at": "zone-boundary point k = (0, 1, 0)", "distance_to_the_next_conduction_band_of_its_spin_eV": 0.05, "hole_mass_mₑ": 16, "hole_masses_by_direction_mₑ": {"along a": 5.7, "along b": "over 50", "along c": "over 50"}, "hole_density_of_states_mass_mₑ": 21, "effective_density_of_valence_states_at_300_K_per_cm3": 2.4e+21, "valence_top_at": "zone-boundary point k = (0, 1, 0.5)", "distance_to_the_next_valence_band_of_its_spin_eV": 0.0}, "structure": {"cell": {"a": 3.561, "b": 11.895, "c": 11.747}, "sites": [["K", "4c", 0, 0.1007, 0.25], ["Li", "4c", 0, 0.8231, 0.25], ["Pu", "8f", 0, 0.3706, 0.056], ["O", "4a", 0, 0, 0], ["O", "4c", 0, 0.4067, 0.25], ["O", "8f", 0, 0.2476, 0.604]], "relaxed_in": "r²SCAN", "starting_structure": "a calculated one from the Alexandria database"}, "ground_state": {"method": "r²SCAN", "program": "dft", "energy_above_hull_meV_per_atom": 13, "magnetic_order": "antiferromagnetic"}, "notes_on_the_results": {"notes": ["The valence band comes within 0.02 eV of its top at the zone-boundary point k = (0, 1, 0) too.", "Holes, whose edge lies at the zone-boundary point k = (0, 1, 0.5): 5.66 mₑ along a, 97 along b and 550 along c, with a harmonic mean of 15.9. Their band comes within 0.02 eV of that edge at the zone-boundary point k = (0, 1, 0), where the gap counts as direct. Their density-of-states mass, with all bands and valleys, is 20.7 mₑ. At the edge's own wavevector, the next band of its spin lies 0.03 eV lower. Among the states within 0.1 eV of the edge, that vertical distance falls to zero.", "The gap of these bands, 0.78 eV, is well under HSE06's, 2.27, so their edges may be other states than the real ones, or have other shapes.", "The remaining notes are on the crystal's structure and ground state.", "The ground state's moments on plutonium are the spins alone, without the orbital moments that spin–orbit coupling brings. The real moments on plutonium, and their order, may be quite different, or they may vanish."], "on_the_method": {"known_error": "We have no test on magnets or on bands as narrow as its holes', whose masses depend strongly on the functional, and whose real carriers often hop as small polarons."}}, "run_times": {"this_property": ["r²SCAN single point with band energies, 5 runs (16 atoms, 192 k-points, spin-polarised): from 50 s (bands at 54 k-points) to 4.1 min (bands at 320 k-points) on 16 vCPUs, summing to 8.6 min.", "BoltzTraP2, band interpolation and Boltzmann transport (16 atoms, 22 bands, 403 irreducible k-points): 8 s on 4 vCPUs (AMD EPYC).", "Together these used 2.3 vCPU-hours."]}}